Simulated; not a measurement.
{"formula": "Ca2Rh4GeSb3", "space_group": "P-4m2", "property": "optical response and colour of a metal", "method": {"name": "r²SCAN", "program": "dft", "known_error": "In our tests on 21 metals, its reflectance near 633 nm missed the measured one by 4 percentage points in the median, but by 19 to 28 in copper, TiN and AuAl₂, and in an earlier test by 38 in VN."}, "notes": ["The spectrum is that of independent particles, without local fields or spin–orbit coupling. The free electrons' damping isn't calculated, but taken as 0.1 eV. The transitions between bands are smeared by 0.1 eV, and their lifetimes, which would smooth peaks and dips, are left out.", "A reflectance is a flat surface's at normal incidence, and the colour is that of its mirror reflection in daylight. They and ε are means over polarisations. The film is free-standing and has that mean ε, and the sunlight is AM1.5G. The sphere is far smaller than the wavelength, and a value for a range is a mean over photon energy.", "The lowest plasmon is taken as the first energy at which ε₁ rises through zero with an ε₂ under 2, or under 5 if that zero is sharp. The strongest peak of energy loss can lie far higher. Over 8 eV ε₁ often grazes zero, so the plasmon can be many eV wide, and another zero could have counted. Its energy hasn't been tested against measurement."], "values": {"unscreened_plasma_energy_of_free_electrons_eV": 3.86, "least_unscreened_plasma_energy_over_polarisations_eV": 2.51, "polarisation_of_plasmon_and_onset": "across c", "lowest_plasmon_eV": 16.09, "interband_onset_eV": null, "reflectance_percent": {"450 nm": 40, "550 nm": 47, "633 nm": 58, "650 nm": 59}, "permittivity_at_633_nm": {"ε1": -5.9, "ε2": 11}, "interband_ε2": {"0.5 eV": 64, "0.75 eV": 51, "1 eV": 40, "1.25 eV": 27, "1.5 eV": 18, "2 eV": 10, "3 eV": 6.7, "5 eV": 6.5}, "plasmonic_quality_−ε1/ε2_at_633_nm": 0.55, "colour_CIELAB": {"L*": 76, "a*": 3, "b*": 10, "C*": 11}, "sunlight_absorbed_by_an_opaque_piece_percent": 41, "daylight_through_a_10_nm_film_percent": 41, "width_of_hyperbolic_range_eV": 0.0, "absorption_of_a_small_sphere_in_water_um2_per_um3": {"400 to 700 nm": 28, "700 to 1350 nm": 6.0}, "mean_interband_ε2_from_800_to_2500_nm": 39}, "structure": {"cell": {"a": 4.345, "c": 10.765}, "sites": [["Ca", "2g", 0, 0.5, 0.2581], ["Rh", "1a", 0, 0, 0], ["Rh", "1b", 0.5, 0.5, 0], ["Rh", "2g", 0, 0.5, 0.624], ["Ge", "1c", 0.5, 0.5, 0.5], ["Sb", "1d", 0, 0, 0.5], ["Sb", "2g", 0, 0.5, 0.8637]], "relaxed_in": "r²SCAN", "starting_structure": "a calculated one from the Alexandria database"}, "ground_state": {"method": "r²SCAN", "program": "dft", "energy_above_hull_meV_per_atom": 57, "magnetic_order": "none"}, "notes_on_the_results": {"notes": ["The free electrons' plasma energy is 3.86 eV (4.4 across c and 2.5 along c). The plasmon is given for light polarised across c, where the crystal conducts best. That polarisation's ε₁ first rises through zero at 2.82 eV, but with an ε₂ of 6.9 that is too damped to count as a plasmon. The lowest zero that is sharp, or has little loss, is the plasmon at 16.09 eV.", "Up to 8 eV, the mean ε₂ of the transitions between bands has a local peak of 8.0 at 5.7 eV. For light polarised across c, the ε₂ of the transitions between bands is already over 1 at 0.3 eV, the lowest energy that is looked at, so no onset is given. A clear window, in which it stays under 1 just above the plasmon, is looked for only where the plasmon lies under 5 eV.", "At 633 nm, by axis, ε is −3.5 + 11i across c and −11 + 9.2i along c. Depending on the polarisation, it reflects 52% across c and 70% along c, a contrast of 18 points.", "The absorption of a small sphere of it in water has no strong, clear peak between 0.5 and 5 eV. The sphere's plasmon needs ε₁ near −3.5 and a small ε₂.", "From 5.07 eV to 5.53 eV, ε₁ is negative for one polarisation and positive for another, and that is the widest of several such stretches. But to count as hyperbolic it has to be larger in size than ε₂ in both, and no such range is 0.05 eV wide. Within that stretch it comes nearest at 5.20 eV, where ε is 3.6 + 6.0i across c and −0.35 + 6.9i along c."]}, "run_times": {"this_property": ["r²SCAN single point with independent-particle optics (10 atoms, 294 k-points, 147-point k-mesh for the optics, 165 bands, k·p interpolation between the k-points): 1.9 min on 4 vCPUs (AMD EPYC)."]}}